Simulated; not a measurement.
{"material": "amorphous SiO₂/largely crystalline HfO₂ with an oxide layer of 75% Cs and 25% Mg", "family": "dipole layers between amorphous silica and largely crystalline hafnia", "design": {"dopant": "Cs", "codopant": "Mg", "share": 25}, "added_cations_1e14_per_cm2": {"Cs": 5.44, "Mg": 1.81}, "method": "Learned potentials made this structure. NEP89 quenched the two films, and PET-MAD relaxed them, and then, with every mass set to 25 u, melted the middle of the stack at 5000 K, held it at 3200 K for 4.5 ps, cooled it to 1400 K in 9 ps and then to 100 K, and relaxed it. r²SCAN at 500 eV (PAW, Γ point, dipole correction) then relaxed it for up to 12 steps, towards 0.12 eV/Å. Atoms tagged 0 stayed where the potentials put them, and those tagged 2 moved as one body. The undoped stacks' and crystalline oxides' values were calculated beforehand in the DFT code, with the same PAW files. A threshold shift is the vacuum step of a blank, which is the same stack with a layer of HfO₂, less this stack's.", "check_against_measurements": "This method missed its check: for six elements, differences between mean shifts were 0.32 V off, where 0.25 was allowed and predicting no change gives 0.44. That supports a large change's direction, and not its size. The other quantities are unchecked. No measured shift was compared for Cs.", "limits": "There is no silicon channel, gate metal or fixed charge, and the layer was put at the interface by hand. The potentials have no explicit long-range electrostatics. PET-MAD's energies favour large dipoles more than r²SCAN's do, so it probably exaggerates differences between layers. The slab's free faces can set its gap. The melt's height is fixed by an assumed volume for each oxide, which the added thickness mostly repeats.", "note": "This is one small glass. Its step scatters from glass to glass by 0.6 to 1.2 V, depending on the layer, so only the mean of many is a prediction. A state's shares are as the DFT code divides it among the atoms, and another division would give other shares.", "zero_of_the_shifts": "The blank only adds HfO₂ to HfO₂, which should shift nothing, yet its vacuum step lies 0.26 ± 0.05 V from that of the stack with no layer, for an unknown cause. So the zero of these shifts is unsure by about that much, and those from the blank were mostly more negative than the measured ones.", "threshold_shift_of_all_cells_V": {"mean": -1.752, "standard_error": 0.116, "cells": 122, "mean_from_the_stack_with_no_layer": -1.481}, "r2SCAN": {"vacuum_step_hafnia_less_silica_eV": -0.185, "slab_gap_eV": 2.422, "highest_filled_state_shares": {"O": 0.94, "Si": 0.02, "Hf": 0.0, "Cs": 0.01, "Mg": 0.02}, "lowest_empty_state_shares": {"O": 0.49, "Si": 0.51, "Hf": 0.0, "Cs": 0.0, "Mg": 0.0}, "threshold_shift_V": -0.589, "largest_force_left_eV_per_angstrom": 0.115, "dopants": {"Cs": {"effective_coordination_number": 5.94, "oxygen_bond_angstrom": 3.185, "share_of_its_oxygens_on_Si": 0.54, "share_of_its_oxygens_on_Hf": 0.5}, "Mg": {"effective_coordination_number": 3.44, "oxygen_bond_angstrom": 1.932, "share_of_its_oxygens_on_Si": 1.0, "share_of_its_oxygens_on_Hf": 0.0}}, "Si_O_Si_bridges": 43, "oxygens_on_one_Si": 9, "O_O_bonds": 0}, "structure_from_the_learned_potentials": {"cell_angstrom": [10.5, 10.5, 30.0], "elements": "O O O O O O Si O O O O Si O Si O O O O O O Si Si O O O Si O O Si Si O O Si O O O Si Si O O O Si O Si O Si O O O O O Si Si Si O O Si Si O Si O Si O Si O O O Si O O O Si O O O Hf O O O Hf Hf Hf O O O Hf Hf O O O O O O O O O O O Hf O O Hf O Hf O Hf O O Hf Hf O O Hf O O Hf Hf Hf O O O O O Hf Hf Hf O O O O O O Hf O O O Hf Hf O O Hf Hf O O Cs O Cs Mg Cs O Cs O O O Cs Mg Cs", "tags": "1000110101101101010001000110101111010011010010111001100011011011001000101211222212112122121222211111122121122121211221122221211112122112111222121111111111111", "positions_angstrom": [[0.749, 5.576, 13.092], [0.661, 9.747, 8.204], [6.392, 0.08, 5.939], [7.056, 6.276, 7.829], [7.607, 3.442, 13.513], [6.567, 4.585, 9.744], [3.548, 4.322, 8.451], [9.652, 4.429, 14.891], [1.014, 5.761, 5.581], [1.584, 9.222, 10.6], [5.532, 8.672, 12.62], [2.032, 4.522, 5.88], [3.519, 10.132, 12.048], [7.079, 9.522, 9.904], [0.21, 8.219, 6.086], [8.694, 2.175, 9.495], [8.786, 9.761, 6.929], [3.928, 5.217, 9.745], [6.623, 9.384, 8.354], [3.448, 2.837, 9.098], [7.683, 5.137, 8.76], [5.155, 10.188, 12.122], [4.848, 4.446, 7.482], [6.923, 8.059, 6.004], [3.56, 4.6, 5.228], [10.288, 6.245, 9.52], [1.284, 5.88, 15.696], [0.083, 6.417, 7.993], [1.488, 10.33, 9.459], [8.781, 2.547, 7.954], [7.124, 8.05, 10.587], [2.068, 7.84, 12.611], [2.045, 9.457, 12.179], [1.092, 10.342, 13.072], [0.452, 0.403, 5.826], [9.652, 7.03, 14.62], [10.4, 6.648, 6.382], [6.131, 1.59, 6.507], [0.943, 6.34, 10.559], [7.557, 7.088, 13.029], [1.228, 3.154, 5.431], [0.116, 5.685, 14.684], [7.602, 1.926, 7.066], [0.953, 1.858, 6.392], [9.939, 7.702, 12.116], [5.069, 4.354, 5.875], [8.834, 5.766, 9.823], [5.601, 0.917, 12.994], [5.918, 10.373, 10.652], [2.431, 1.623, 7.002], [10.278, 2.245, 7.446], [8.572, 3.18, 14.737], [9.36, 0.999, 10.437], [3.51, 1.493, 8.194], [5.62, 2.829, 5.555], [5.017, 1.381, 7.66], [6.425, 7.497, 11.959], [5.257, 4.869, 10.733], [8.871, 6.285, 5.896], [0.832, 6.889, 12.176], [0.496, 1.001, 10.04], [7.275, 6.494, 6.237], [5.494, 6.233, 11.584], [8.93, 7.889, 13.436], [2.263, 4.556, 7.492], [8.531, 4.134, 7.822], [8.591, 10.129, 9.938], [10.399, 9.663, 6.759], [6.222, 5.468, 5.482], [3.064, 0.186, 9.003], [8.727, 9.368, 13.894], [7.186, 9.444, 6.818], [2.545, 5.134, 19.673], [4.069, 10.247, 24.759], [3.631, 9.12, 20.662], [9.201, 5.549, 19.978], [9.305, 2.601, 22.758], [7.565, 7.807, 24.714], [7.571, 10.25, 24.762], [5.816, 3.848, 24.342], [5.706, 2.021, 20.456], [7.568, 1.19, 23.237], [8.795, 2.145, 18.628], [7.52, 1.399, 21.168], [4.066, 2.554, 24.709], [9.711, 8.482, 20.773], [4.071, 6.435, 23.236], [9.318, 0.071, 22.948], [5.667, 2.555, 18.522], [4.066, 4.998, 24.767], [0.462, 6.646, 21.111], [2.311, 2.594, 22.757], [0.571, 4.994, 24.772], [9.313, 7.848, 22.756], [5.82, 0.072, 22.945], [8.806, 5.076, 18.144], [9.37, 7.432, 19.217], [4.862, 8.884, 16.612], [2.4, 0.289, 20.223], [4.136, 6.496, 21.192], [2.616, 2.49, 19.386], [5.821, 9.1, 24.334], [5.814, 2.598, 22.754], [1.964, 3.629, 20.789], [7.566, 4.999, 24.771], [9.201, 2.343, 20.508], [5.778, 5.141, 18.442], [0.561, 2.552, 24.712], [9.315, 3.849, 24.346], [5.822, 5.67, 20.366], [5.82, 5.319, 22.952], [3.999, 1.235, 21.205], [7.568, 6.438, 23.242], [2.876, 7.62, 18.537], [5.621, 0.01, 19.551], [2.322, 9.097, 24.335], [0.572, 6.432, 23.239], [6.008, 9.088, 20.855], [4.8, 3.888, 20.628], [2.327, 7.844, 22.75], [7.561, 2.556, 24.715], [4.075, 7.805, 24.707], [9.319, 5.322, 22.96], [2.431, 7.371, 20.399], [4.068, 1.186, 23.234], [4.022, 3.937, 18.461], [0.011, 3.985, 20.433], [7.934, 9.322, 20.842], [0.611, 1.422, 21.026], [0.576, 7.803, 24.706], [3.643, 3.742, 16.668], [2.32, 5.316, 22.949], [9.319, 9.101, 24.34], [1.024, 9.215, 20.365], [7.619, 6.38, 21.117], [0.569, 10.244, 24.765], [7.482, 3.586, 18.02], [4.294, 9.042, 18.378], [7.729, 3.936, 20.269], [2.316, 0.068, 22.946], [0.567, 1.184, 23.239], [2.317, 3.848, 24.342], [5.754, 7.718, 19.488], [5.821, 7.847, 22.75], [0.787, 2.946, 16.908], [5.091, 3.59, 11.627], [4.07, 6.235, 15.058], [9.721, 0.464, 13.511], [5.143, 1.246, 15.8], [2.837, 10.472, 18.375], [2.235, 2.723, 12.389], [9.048, 1.341, 11.922], [9.484, 1.859, 14.79], [7.639, 3.267, 16.12], [1.027, 8.746, 16.447], [6.544, 2.467, 12.362], [7.518, 7.627, 16.835]]}, "structure_after_r2SCAN": {"cell_angstrom": [10.5, 10.5, 30.0], "elements": "O O O O O O Si O O O O Si O Si O O O O O O Si Si O O O Si O O Si Si O O Si O O O Si Si O O O Si O Si O Si O O O O O Si Si Si O O Si Si O Si O Si O Si O O O Si O O O Si O O O Hf O O O Hf Hf Hf O O O Hf Hf O O O O O O O O O O O Hf O O Hf O Hf O Hf O O Hf Hf O O Hf O O Hf Hf Hf O O O O O Hf Hf Hf O O O O O O Hf O O O Hf Hf O O Hf Hf O O Cs O Cs Mg Cs O Cs O O O Cs Mg Cs", "tags": "1000110101101101010001000110101111010011010010111001100011011011001000101211222212112122121222211111122121122121211221122221211112122112111222121111111111111", "positions_angstrom": [[0.99, 5.281, 13.016], [0.661, 9.747, 8.204], [6.392, 0.08, 5.939], [7.056, 6.276, 7.829], [7.632, 2.997, 14.02], [6.57, 4.541, 9.718], [3.548, 4.322, 8.451], [9.959, 4.071, 14.829], [1.014, 5.761, 5.581], [1.643, 9.073, 10.498], [5.789, 8.624, 12.693], [2.032, 4.522, 5.88], [3.65, 9.841, 11.933], [7.141, 9.481, 9.896], [0.21, 8.219, 6.086], [8.744, 2.146, 9.499], [8.786, 9.761, 6.929], [3.962, 5.173, 9.77], [6.623, 9.384, 8.354], [3.448, 2.837, 9.098], [7.683, 5.137, 8.76], [5.247, 10.075, 12.149], [4.848, 4.446, 7.482], [6.923, 8.059, 6.004], [3.56, 4.6, 5.228], [10.324, 6.16, 9.517], [1.547, 5.549, 15.628], [0.083, 6.417, 7.993], [1.51, 10.277, 9.46], [8.781, 2.547, 7.954], [7.215, 8.0, 10.558], [2.227, 7.578, 12.433], [2.167, 9.198, 12.066], [1.233, 10.077, 12.976], [0.452, 0.403, 5.826], [9.853, 6.672, 14.518], [10.4, 6.648, 6.382], [6.131, 1.59, 6.507], [1.055, 6.025, 10.47], [7.707, 6.829, 12.924], [1.228, 3.154, 5.431], [0.377, 5.364, 14.604], [7.602, 1.926, 7.066], [0.953, 1.858, 6.392], [10.093, 7.356, 12.027], [5.069, 4.354, 5.875], [8.849, 5.741, 9.809], [5.502, 0.845, 13.052], [6.023, 10.326, 10.704], [2.431, 1.623, 7.002], [10.278, 2.245, 7.446], [8.903, 2.797, 14.965], [9.399, 0.958, 10.444], [3.51, 1.493, 8.194], [5.62, 2.829, 5.555], [5.017, 1.381, 7.66], [6.566, 7.416, 11.946], [5.298, 4.839, 10.748], [8.871, 6.285, 5.896], [1.013, 6.581, 12.082], [0.541, 0.937, 10.081], [7.275, 6.494, 6.237], [5.547, 6.235, 11.538], [9.107, 7.57, 13.372], [2.263, 4.556, 7.492], [8.531, 4.134, 7.822], [8.645, 10.098, 9.89], [10.399, 9.663, 6.759], [6.222, 5.468, 5.482], [3.064, 0.186, 9.003], [8.906, 9.06, 13.786], [7.186, 9.444, 6.818], [3.429, 4.318, 20.092], [4.966, 9.485, 25.18], [4.514, 8.33, 21.064], [10.102, 4.809, 20.418], [10.202, 1.838, 23.179], [8.462, 7.045, 25.135], [8.468, 9.488, 25.183], [6.713, 3.086, 24.763], [6.586, 1.201, 20.845], [8.465, 0.427, 23.658], [9.665, 1.412, 19.024], [8.42, 0.664, 21.575], [4.964, 1.792, 25.13], [10.596, 7.736, 21.202], [4.968, 5.672, 23.657], [10.215, -0.692, 23.369], [6.542, 1.753, 18.905], [4.963, 4.235, 25.188], [1.344, 5.894, 21.522], [3.208, 1.832, 23.178], [1.468, 4.232, 25.193], [10.21, 7.086, 23.177], [6.717, -0.691, 23.366], [9.742, 4.302, 18.586], [10.25, 6.696, 19.637], [5.789, 8.074, 17.009], [3.297, -0.501, 20.617], [5.032, 5.713, 21.609], [3.484, 1.692, 19.761], [6.718, 8.337, 24.755], [6.711, 1.835, 23.175], [2.849, 2.8, 21.195], [8.463, 4.237, 25.192], [10.095, 1.596, 20.91], [6.664, 4.34, 18.877], [1.458, 1.79, 25.133], [10.212, 3.087, 24.767], [6.71, 4.854, 20.804], [6.717, 4.556, 23.373], [4.87, 0.466, 21.618], [8.465, 5.675, 23.663], [3.761, 6.818, 18.948], [6.511, -0.788, 19.992], [3.219, 8.334, 24.756], [1.469, 5.669, 23.66], [6.894, 8.268, 21.281], [5.682, 3.08, 21.029], [3.224, 7.081, 23.171], [8.458, 1.794, 25.136], [4.972, 7.043, 25.128], [10.216, 4.56, 23.38], [3.33, 6.577, 20.816], [4.965, 0.423, 23.655], [4.869, 3.122, 18.852], [0.899, 3.236, 20.86], [8.813, 8.555, 21.304], [1.506, 0.688, 21.435], [1.474, 7.04, 25.127], [4.359, 3.151, 17.081], [3.217, 4.554, 23.37], [10.216, 8.338, 24.76], [1.9, 8.463, 20.757], [8.499, 5.629, 21.543], [1.466, 9.481, 25.186], [8.331, 2.865, 18.466], [5.202, 8.24, 18.769], [8.616, 3.214, 20.681], [3.213, -0.694, 23.367], [1.464, 0.422, 23.66], [3.214, 3.086, 24.763], [6.637, 6.923, 19.897], [6.718, 7.084, 23.171], [1.409, 2.698, 16.992], [5.208, 3.603, 11.725], [4.584, 5.634, 15.492], [9.893, 0.178, 13.455], [6.312, 0.382, 15.946], [3.741, 9.661, 18.781], [2.464, 2.402, 12.59], [9.113, 1.212, 11.956], [9.802, 1.479, 14.837], [8.35, 2.853, 16.532], [1.551, 7.971, 17.244], [6.524, 2.43, 12.634], [8.274, 6.54, 17.159]]}, "run_times": ["melt and quench of 2 cells with the learned potential PET-MAD, 64 runs (157 atoms): 2,923 to 5,324 s each on 4 vCPUs (AMD EPYC, Intel Xeon).", "r²SCAN relaxation, 126 runs (157 atoms): 111 to 1,093 s each on 16 vCPUs (AMD EPYC, Intel Xeon).", "HSE06 single point, 4 runs (157 atoms): 379 to 848 s each on 16 vCPUs (AMD EPYC, Intel Xeon)."]}